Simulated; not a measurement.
{"formula": "K5Li2EuF10", "space_group": "Pnma", "property": "relaxed structure and formation energy", "method": {"name": "r²SCAN", "program": "dft", "known_error": "On oxides and halides in our tests, it missed measured formation enthalpies by 0.07 eV per atom and volumes by 1% on average. Its competing phases and elements may have used any of our builds. Put on one zero, their energies agreed within 0.13 meV per atom in nine of ten, but about one magnetic run in fifty ended in another state."}, "notes": ["A learned potential took the relaxation's first steps, and DFT finished it. No distortion of lower symmetry was looked for, except any that an order of spins or orbitals brings, so the crystal may be unstable against one.", "The hull is built from a list of measured and predicted phases of these elements, in the same method. Most of those were relaxed by a learned potential and then loosely by DFT, which in a few left the potential's cell as it was.", "A label such as K1 counts that element's sites, in the structure's order.", "Our list of phases has no other structure of this formula, so none was compared.", "r²SCAN puts Eu's filled 4f levels too high, which narrows the gap of a compound of divalent Eu or closes it, and its volume can be 5% too small. It also binds trivalent Eu too weakly, by about 0.6 eV for each Eu atom beyond its usual error, in our test against measurement.", "Beside the open 4f shell of trivalent Ce, Eu or Yb, the gap in r²SCAN usually opens at the 4f levels, and was 4 to 8 times too narrow in our tests on five oxides.", "r²SCAN can choose the wrong magnetic order, or give one to a crystal that really has none."], "caution": "Some of these results are doubtful; see the notes after them.", "structure": {"cell": {"a": 20.379, "b": 7.722, "c": 6.827}, "sites": [["K", "4c", 0.1378, 0.25, 0.064], ["K", "8d", 0.0431, 0.5218, 0.7471], ["K", "8d", 0.2171, 0.025, 0.5708], ["Li", "4c", 0.0778, 0.25, 0.4713], ["Li", "4c", 0.3269, 0.25, 0.3421], ["Eu", "4c", 0.3929, 0.25, 0.7613], ["F", "4c", 0.1269, 0.25, 0.6887], ["F", "4c", 0.2402, 0.25, 0.2898], ["F", "4c", 0.2819, 0.25, 0.8031], ["F", "4c", 0.3684, 0.25, 0.1038], ["F", "4c", 0.4805, 0.25, 0.5428], ["F", "4c", 0.4913, 0.25, 0.9519], ["F", "8d", 0.0901, 0.0381, 0.3472], ["F", "8d", 0.1469, 0.5747, -0.0012]], "relaxed_in": "r²SCAN", "before_relaxation": {"source": "a measured one from the Crystallography Open Database", "space_group": "Pnma", "cell": {"a": 20.554, "b": 7.736, "c": 6.872}, "sites": [["K", "4c", 0.1396, 0.25, 0.0628], ["K", "8d", 0.0429, 0.5217, 0.7492], ["K", "8d", 0.2172, 0.0258, 0.5731], ["Li", "4c", 0.0776, 0.25, 0.4701], ["Li", "4c", 0.3271, 0.25, 0.3419], ["Eu", "4c", 0.3931, 0.25, 0.7632], ["F", "4c", 0.1265, 0.25, 0.6881], ["F", "4c", 0.2411, 0.25, 0.2916], ["F", "4c", 0.2826, 0.25, 0.8075], ["F", "4c", 0.3691, 0.25, 0.1049], ["F", "4c", 0.4801, 0.25, 0.5471], ["F", "4c", 0.4908, 0.25, 0.9523], ["F", "8d", 0.0903, 0.0385, 0.3449], ["F", "8d", 0.1464, 0.5757, 0.0005]]}}, "values": {"formation_energy_eV_per_atom": -3.248, "energy_above_hull_meV_per_atom": 0, "cohesive_energy_eV_per_atom": 4.27, "band_gap_eV": 1.02, "gap_is_direct": true, "least_direct_gap_eV": 1.02, "density_g_per_cm3": 3.41, "volume_Å3_per_atom": 14.92, "magnetic_order": "ferromagnetic", "kind_of_order_is_decided_in_this_method": false, "net_moment_μB_per_formula_unit": 6.0, "dimensions_of_bonding": 3, "is_polar": false, "nearest_neighbours_Å": {"Li–F": 1.79, "Eu–F": 2.28, "K–F": 2.55}, "neighbours": {"K1": "8 F (6 at 2.55 to 2.71 and 2 at 3.29 to 3.43 Å) and 1 Li at 3.04 Å", "K2": "9 F at 2.71 to 2.93 Å and 1 Li at 2.91 Å", "K3": "8 F at 2.63 to 3.01 Å and 1 Li at 2.96 Å [1 more F at 3.34 Å]", "Li1 and Li2": "4 F at 1.79 to 1.86 Å [LiF₄ tetrahedron, angles 97 to 123°]", "Eu": "8 F (1 at 2.28, 3 at 2.33 and 4 at 2.39 Å) [EuF₈ triangular dodecahedron]", "F1 and F2": "1 Li at 1.79 to 1.80 Å and 5 K at 2.57 to 2.74 Å", "F3 and F5": "1 Eu at 2.28 to 2.33 Å and 5 K (4 at 2.70 to 2.84 and 1 at 3.29 to 3.43 Å)", "F4, F6 and F7": "1 Li at 1.83 to 1.86 Å, 1 Eu at 2.33 to 2.39 Å and 4 K at 2.71 to 3.01 Å", "F8": "1 Li at 1.81 Å, 1 Eu at 2.39 Å and 3 K (1 at 2.55, 1 at 2.76 and 1 at 2.84 Å)"}, "shortest_distances_of_other_pairs_Å": {"Li–Eu": 3.16, "K–K": 3.48, "K–Eu": 3.71}, "lowest_mixture_of_other_formulas": [{"formula": "K2EuF5", "space_group": "Pnma", "share_of_atoms": 0.444, "formation_energy_eV_per_atom": -3.519, "structure_is_from": "the Materials Project"}, {"formula": "KF", "space_group": "Fm-3m", "share_of_atoms": 0.333, "formation_energy_eV_per_atom": -2.929, "structure_is_from": "the Materials Project"}, {"formula": "LiF", "space_group": "Fm-3m", "share_of_atoms": 0.222, "formation_energy_eV_per_atom": -3.171, "structure_is_from": "the Materials Project"}], "energy_above_that_mixture_meV_per_atom": -3}, "measured": ["Measured at 295 K: a = 20.554 Å, b = 7.736 Å and c = 6.872 Å (Gagor, Acta Crystallographica E, 2009; COD 2224054). The relaxed volume is 1.7% smaller. In the measured cell, the relaxed fractional coordinates put every atom within 0.04 Å of its measured place.", "Measured: volume 15.18 Å³/atom (295 K, diffraction)."], "notes_on_the_results": {"notes": ["The lowest orders that were compared lie within 1 meV per magnetic atom of each other, so in this method the crystal would order only below about 10 K, if at all, unless other pairs of spins couple more strongly.", "Through its 4 F, Li1 shares corners with 3 Eu. Through its 4 F, Li2 shares an edge with 1 Eu, and a corner with 1 Eu. Through its 8 F, Eu shares an edge with 1 Li, and corners with 4 Li. That count leaves out K.", "The formation energy is relative to bcc K, bcc Li, distorted bcc Eu (antiferromagnetic in r²SCAN) and F₂ molecules.", "The relaxed crystal is itself among the listed phases, one from the Materials Project, and the Materials Project or the COD lists a sample in its space group.", "Its Eu has a moment of about 6 μB, which marks it as trivalent, or nearly so. The real trivalent ion has no moment in its ground state, since its orbital moment, which is left out here, cancels its spin. r²SCAN also puts its one empty majority-spin 4f level at or just above the Fermi level, which closes any real gap or makes it far too narrow.", "The magnetic order is undecided, since the lowest states are too close to rank with confidence.", "The band gap is direct, at Γ. Both edges of the gap belong to the majority spin."]}, "run_times": {"relaxation_and_ground_state": ["The learned potential PET-OMat, first guess at the structure, which DFT may not use (72 atoms): 10 s on 4 vCPUs (Intel Xeon).", "r²SCAN single point, 16 runs (spin-polarised): from 22 s (72 atoms, 12 k-points, light settings) to 6.2 min (144 atoms, 24 k-points) on 16 vCPUs (Intel Xeon), summing to 28 min.", "r²SCAN relaxation (72 atoms, 18 k-points, spin-polarised, 6 steps): 4.1 min on 16 vCPUs (Intel Xeon).", "r²SCAN single point with band energies, 2 runs (72 atoms, 48 k-points, spin-polarised): 2.6 min (bands at 4 k-points) and 4.2 min (bands at 33 k-points) on 16 vCPUs (Intel Xeon).", "Together these used 10 vCPU-hours."]}}